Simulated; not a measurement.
{"formula": "Ba2SiN2", "space_group": "Cmce", "property": "Seebeck coefficient against doping and temperature", "of": {"carriers": "electrons"}, "method": {"name": "Boltzmann equation at a constant relaxation time, on HSE06's bands with spin–orbit coupling, as our own script fitted them to its levels and r²SCAN's", "program": "The DFT code and BoltzTraP2 26.3.1", "known_error": "In our tests on five undoped semimetals at 300 K, it had the wrong sign in two, and missed the measured coefficients by 8 to 79 μV/K, while it gave another, Fe₂VAl, a false gap of about 1 eV. In later tests with the DFT code on ScAs and WSi₂, whose bands overlap by over 1 eV, it had the right signs, and missed their small coefficients by up to 7 μV/K. In our tests on 16 doped crystals with gaps under 1 eV in r²SCAN, it missed 66 measured coefficients by 20 μV/K in the median, and nine in ten by under 70."}, "notes": ["BoltzTraP2 interpolated the bands from 602 k-points that symmetry leaves distinct, and misses further points near the edges by about 3 meV.", "Each mass is that of one parabolic band with as many electrons and the same conductivity or Seebeck coefficient. Those are of the electrons alone, and count the undoped crystal's own among them.", "While one sign of carrier conducts, the coefficient depends on how the relaxation time changes with energy, and not on its length. The second set of values has scattering in proportion to the density of states, which in doped crystals missed measurements by more, nearly always falling short, and sometimes had the wrong sign. Among undoped semimetals it had the measured sign in CoSi, NbP, NbAs, TaAs and ScAs, but on r²SCAN's bands not in Fe₂VAl.", "Doping only moves the Fermi level in the static crystal's bands, which is crude at 10²¹ per cm³. Phonon drag and polarons are left out, and whether the crystal can be so doped or so heated isn't calculated."], "caution": "Some of these results are doubtful; see the notes after them.", "values": {"seebeck_coefficient_microvolt_per_K": null}, "structure": {"cell": {"a": 5.867, "b": 11.624, "c": 12.768}, "sites": [["Ba", "8f", 0, 0.0541, 0.1421], ["Ba", "8f", 0, 0.1424, 0.5754], ["Si", "8f", 0, 0.2357, 0.3374], ["N", "8f", 0, 0.0904, 0.3623], ["N", "8f", 0, 0.1671, 0.9374]], "relaxed_in": "r²SCAN", "starting_structure": "a guess, made by putting other elements into a known structure and scaling its cell"}, "ground_state": {"method": "r²SCAN", "program": "dft", "energy_above_hull_meV_per_atom": 201, "magnetic_order": "none"}, "notes_on_the_results": {"notes": ["The fit to HSE06's levels misses by more than our check allows. So the figures are only a guide, and aren't counted as this crystal's values.", "The bands are r²SCAN's, corrected by a fit to HSE06's own levels at 60 k-points. Near the edges the fit misses a point that is left out of it by about 43 meV, on average.", "The bands have an overlap of 0.04 eV, against an overlap of 0.08 eV in r²SCAN with spin–orbit coupling. A narrow gap or an overlap can change much with the method, and these results with it. HSE06 was made self-consistent on a thin k-mesh, which can widen a narrow gap by about 0.05 eV.", "Within 0.3 eV of their bottom, the conduction bands have minima at a point near k = (0.1, 0.99, 0) (2 valleys), at a point near k = (0, 0.5, 0.42) (4 valleys, 0.01 eV higher), at Γ (one valley, 0.03 eV higher), at a point near k = (0, 0.39, 0.42) (4 valleys, 0.04 eV higher) and further off at other points. Here k is in the reciprocal axes of the conventional cell. Near the valence band's top the fit misses one of HSE06's own levels by 62 meV. Near the conduction band's bottom the fit misses one of HSE06's own levels by 84 meV, so a valley there may be only the fit's, and the electrons' masses and coefficients may be well off. Valleys with a barrier of under 15 meV between them count as one.", "If the real crystal has a gap, even HSE06 may leave it too narrow or closed, since the structure was relaxed without one, which can move the bonds that set it.", "The undoped crystal's own electrons and holes change the coefficient by 10 μV/K or more up to 10²⁰ per cm³ at 300 K, up to 10²⁰ at 600 K and up to 10²⁰ at 900 K, and the second set's often at heavier doping and lower temperature too. Those values hang on the overlap, and on giving electrons and holes the same relaxation time.", "The undoped values hang on the overlap, and the coefficient above all on the assumption that electrons and holes have the same relaxation time. At 300 K the two sets disagree even in its sign, so the bands alone don't settle it.", "The values without an axis are for grains of all orientations side by side. It can conduct under 5% as well along b as it does at best, so the coefficient there is of little use, and a few carriers of the other sign can set it.", "The highest power factor is sought among the dopings of 10¹⁷ to 10²¹ per cm³ that give the coefficient the carriers' own sign, and leave the Fermi level within 0.5 eV of the overlap. At 600 and 900 K its coefficient is under 100 μV/K in size, so the carriers' own conduction of heat would leave a poor thermoelectric.", "The remaining notes are on the crystal's structure and ground state.", "The ground state's bands, in r²SCAN, touch or overlap only slightly, and that functional can close a real gap."]}, "run_times": {"this_property": ["r²SCAN+SOC single point with band energies, 11 runs (20 atoms, 144 k-points): from 38 s (bands at 6 k-points) to 1.9 min (bands at 90 k-points) on 16 vCPUs, summing to 14 min.", "Gaussian-process model of a hybrid's correction to the bands, 5 runs: 1 to 2 s each on 4 vCPUs (AMD EPYC), summing to 9 s.", "HSE06+SOC single point with band energies, 4 runs (20 atoms, 12 k-points, light settings): from 1.9 min (bands at 12 k-points) to 3.4 min (bands at 18 k-points) on 32 vCPUs, summing to 9.4 min.", "BoltzTraP2, band interpolation and Boltzmann transport (20 atoms, 7 bands, 602 irreducible k-points): 14 s on 4 vCPUs (AMD EPYC).", "BoltzTraP2, band interpolation and search for valleys (20 atoms, 7 bands, 602 irreducible k-points): 12 s on 4 vCPUs (AMD EPYC).", "Together these used 8.8 vCPU-hours."]}}